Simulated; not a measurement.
{"material": "SrPdAs", "space_group": "P6_3/mmc (194)", "method": "Plane-wave PAW DFT in our DFT code, on a perfect, fully ordered crystal, which may really be disordered, or stable only at another pressure or temperature. The main method, r²SCAN, relaxed it at 0 K within its space group, and searched its primitive cell for a lower electronic or magnetic state. Its Fermi surface is in r²SCAN, PBEsol, LAK (the meta-GGA of Lebeda, Aschebrock and Kümmel), HSE06 and r²SCAN with spin–orbit coupling, all from that structure and any moments, with no further search. Spin–orbit coupling is left out unless it's named. The interpolated bands were cut into sheets at a row of energies, for a thermal mean at 295 K, and Chambers's formula was summed over the electrons' semiclassical orbits on them, without magnetic breakdown. Except in any section on phonons, the scattering isn't calculated. Every state is assumed to have either the same mean free path λ or the same relaxation time, whose size then cancels from the weak-field Hall coefficient. The Hall tensors for assumed scattering in r²SCAN, PBEsol, LAK, HSE06 and r²SCAN with spin–orbit coupling, at 295 and 0 K, and any bands' parts of them, come instead from further runs, in which our own code summed the weak-field limit of Chambers's formula over the sheets' triangles, with no orbits. Those sheets were cut at the usual accuracy.", "definitions": "The Hall tensor R is that of E = (R B) × J, and is negative for electrons. Its mean is a third of its trace. The Hall density is 1/|eR|, from that mean, and counts the carriers only for a single round pocket. ρλ is the resistivity times an equal path, and its mean is that of the mean conductivity. The Hall mobility is the size of the mean R over the mean resistivity, so in an anisotropic metal it mixes directions. It's left out where the anisotropy is extreme, or puts it above the mobility for every choice of axes. The ballistic conductance is per area of the named plane. x lies along a, y in the plane of a and b, and z at right angles to both.", "tests": "Our tests, as shares of a Hall tensor's largest component (or of 0.5e-10 m³/C, if that is more), for assumed scattering: in the main method, finer meshes and sheets moved about 4,000 metals' tensors at 0 K by a median 0.3%, about one in 100 by over 10%, and the worst by 56%. Our own sum over the triangles stands in for the orbits where the usual sheets failed, where ρλ differs over tenfold between directions, or where the tensors at 0 and 295 K lie very far apart. In PBEsol, VASP with BoltzTraP2 repeated 131 cells of up to 8 atoms within a median 2.5% for equal paths and 5% for equal times, though a tenth were over about 20% off, and the worst 73%. The finer settings moved the mean transverse magnetoresistance at 100 T nm by a median 0.3% of itself and up to 20%, where it's over 0.001%. HSE06's k-mesh is twice as coarse as the others', and neither it nor the phonons' meshes were tested.", "lab_check": "Our Hall coefficients missed their lab check, which was fixed beforehand for equal paths. In 15 nonmagnetic compounds at room temperature, two of them silicides and none an aluminide, the main method's differed from the measured ones by a median 59%, with one sign wrong, and 5 of 14 elements' signs were wrong too. For equal times the compounds' differed by 57%, with no sign wrong. With the phonons' own scattering they differed by 39%, with no sign wrong, in the 14 that gave a value. Most of the measurements are of films or were read off figures, and three doubtful ones were left out. Other studies of three of our worst misses, which we looked for only afterwards, differ from those used by up to tenfold and lie nearer to ours, so these figures may overstate our errors up to twofold.", "doubts": ["Some of these results are doubtful; see the notes after them."], "with_the_phonons'_scattering": "Its phonons weren't calculated, so its stability is unchecked too.", "Hall_coefficient_at_295_K_for_assumed_scattering_1e-10_m3_C": {"r²SCAN": {"equal_mean_free_paths": {"field along a": 8.76, "field along c": 4.88, "mean": 7.46}, "equal_relaxation_times": {"field along a": 2.02, "field along c": 4.52, "mean": 2.85}}, "PBEsol": {"equal_mean_free_paths": {"field along a": 6.79, "field along c": 4.83, "mean": 6.13}, "equal_relaxation_times": {"field along a": 1.89, "field along c": 4.56, "mean": 2.78}}, "LAK": {"equal_mean_free_paths": {"field along a": 11.7, "field along c": 4.71, "mean": 9.38}, "equal_relaxation_times": {"field along a": 2.33, "field along c": 4.37, "mean": 3.01}}, "HSE06": {"equal_mean_free_paths": {"field along a": 7.14, "field along c": 4.41, "mean": 6.23}, "equal_relaxation_times": {"field along a": 2.31, "field along c": 4.2, "mean": 2.94}}, "r²SCAN with spin–orbit coupling": {"equal_mean_free_paths": {"field along a": 9.06, "field along c": 4.87, "mean": 7.67}, "equal_relaxation_times": {"field along a": 2.1, "field along c": 4.6, "mean": 2.94}}}, "its_mean_for_equal_paths": {"sign": "All 5 methods with a value have it positive, though they share that assumption.", "range_across_methods_1e-10_m3_C": 3.25, "as_percent_of_their_mean_size": 44.0}, "from_that_mean": {"r²SCAN": {"sign": "as of holes", "Hall_density_1e22_per_cm3": 0.836, "Hall_density_per_atom": 0.198, "Hall_mobility_for_each_nm_of_path_cm2_V_s": 4.5}, "PBEsol": {"sign": "as of holes", "Hall_density_1e22_per_cm3": 1.02, "Hall_density_per_atom": 0.241, "Hall_mobility_for_each_nm_of_path_cm2_V_s": 3.95}, "LAK": {"sign": "as of holes", "Hall_density_1e22_per_cm3": 0.666, "Hall_density_per_atom": 0.158, "Hall_mobility_for_each_nm_of_path_cm2_V_s": 5.1}, "HSE06": {"sign": "as of holes", "Hall_density_1e22_per_cm3": 1.0, "Hall_density_per_atom": 0.238}, "r²SCAN with spin–orbit coupling": {"sign": "as of holes", "Hall_density_1e22_per_cm3": 0.814, "Hall_density_per_atom": 0.193, "Hall_mobility_for_each_nm_of_path_cm2_V_s": 4.59}}, "by_band_in_r²SCAN_for_equal_paths": {"about": "The bands near the Fermi level, upwards in energy, but for those with next to no part. Two that a screw axis sticks together on a face of the zone count as one.", "bands": [{"percent_of_the_conductivity": 31.3, "part_of_the_mean_Hall_coefficient_1e-10_m3_C": 0.673}, {"percent_of_the_conductivity": 68.7, "part_of_the_mean_Hall_coefficient_1e-10_m3_C": 6.79}]}, "magnetoresistance": {"about": "The rise of the resistivity in a field, in % and to no finer than 0.001, for equal paths. It depends only on the field times the path. A mean is over fields and currents along x, y and z. These values have no lab check.", "transverse_mean": {"r²SCAN": {"100 T nm": 0.39, "1000 T nm": 23.0}, "PBEsol": {"100 T nm": 0.37, "1000 T nm": 19.0}, "LAK": {"100 T nm": 0.57, "1000 T nm": 30.0}, "HSE06": {"100 T nm": 0.37, "1000 T nm": 16.0}, "r²SCAN with spin–orbit coupling": {"100 T nm": 0.52, "1000 T nm": 26.0}}, "longitudinal_mean": {"r²SCAN": {"100 T nm": 0.099, "1000 T nm": 2.0}, "PBEsol": {"100 T nm": 0.12, "1000 T nm": 2.8}, "LAK": {"100 T nm": 0.11, "1000 T nm": 2.3}, "HSE06": {"100 T nm": 0.22, "1000 T nm": 5.4}, "r²SCAN with spin–orbit coupling": {"100 T nm": 0.11, "1000 T nm": 2.1}}, "in_r²SCAN_at_100_T_nm": {"field along x": {"current along x": 0.045, "current along y": 0.1, "current along z": 0.85}, "field along y": {"current along x": 0.1, "current along y": 0.046, "current along z": 0.85}, "field along z": {"current along x": 0.22, "current along y": 0.22, "current along z": 0.2}}}, "Fermi_surface": {"r²SCAN": {"rho_lambda_1e-16_ohm_m2": {"along a": 11.8, "along c": 89.1, "mean": 16.6}, "mean_speed_1e5_m_s": 7.32, "ballistic_conductance_1e15_S_m2": {"(0001)": 0.128, "(10-10)": 0.543, "(11-20)": 0.561, "(10-11)": 0.508}}, "PBEsol": {"rho_lambda_1e-16_ohm_m2": {"along a": 11.3, "along c": 61.6, "mean": 15.5}, "mean_speed_1e5_m_s": 6.54, "ballistic_conductance_1e15_S_m2": {"(0001)": 0.171, "(10-10)": 0.572, "(11-20)": 0.591, "(10-11)": 0.537}}, "LAK": {"rho_lambda_1e-16_ohm_m2": {"along a": 12.6, "along c": 229.0, "mean": 18.4}, "mean_speed_1e5_m_s": 8.14, "ballistic_conductance_1e15_S_m2": {"(0001)": 0.0756, "(10-10)": 0.501, "(11-20)": 0.517, "(10-11)": 0.466}}, "HSE06": {"rho_lambda_1e-16_ohm_m2": {"along a": 12.9, "along c": 749.0, "mean": 19.3}, "mean_speed_1e5_m_s": 9.67, "ballistic_conductance_1e15_S_m2": {"(0001)": 0.0516, "(10-10)": 0.485, "(11-20)": 0.5, "(10-11)": 0.448}}, "r²SCAN with spin–orbit coupling": {"rho_lambda_1e-16_ohm_m2": {"along a": 11.8, "along c": 105.0, "mean": 16.7}, "mean_speed_1e5_m_s": 7.29, "ballistic_conductance_1e15_S_m2": {"(0001)": 0.107, "(10-10)": 0.54, "(11-20)": 0.56, "(10-11)": 0.505}}}, "at_0_K": {"Hall_coefficient_1e-10_m3_C": {"r²SCAN": {"equal_mean_free_paths": {"field along a": 9.03, "field along c": 4.88, "mean": 7.64}, "equal_relaxation_times": {"field along a": 2.03, "field along c": 4.5, "mean": 2.86}}}, "largest_change_of_a_component_with_finer_meshes_and_sheets_in_r²SCAN": {"equal_mean_free_paths": {"1e-10_m3_C": 0.12, "percent_of_the_largest_component": 1.3}, "equal_relaxation_times": {"1e-10_m3_C": 0.011, "percent_of_the_largest_component": 0.3}}}, "copper_calculated_likewise": {"Hall_coefficient_at_295_K_1e-10_m3_C": {"with_the_phonons'_scattering": {"r²SCAN": -0.399, "PBEsol": -0.389, "RPBE": -0.477}, "equal_mean_free_paths": {"r²SCAN": -0.357, "PBEsol": -0.358, "LAK": -0.35, "HSE06": -0.375}, "equal_relaxation_times": {"r²SCAN": -0.452, "PBEsol": -0.453, "LAK": -0.444, "HSE06": -0.472}}, "transverse_magnetoresistance_at_100_T_nm_percent": {"r²SCAN": 0.027, "PBEsol": 0.027, "LAK": 0.027, "HSE06": 0.028}}, "structure_in_r²SCAN": {"conventional_cell": {"lengths_A": [4.2849, 4.2849, 8.9463], "angles_deg": [90.0, 90.0, 120.0]}, "primitive_vectors_A": [[4.2849, 0.0, 0.0], [-2.1424, 3.7108, 0.0], [0.0, 0.0, 8.9463]], "fractional_sites": [["Sr", 0.0, 0.0, 0.0], ["Sr", 0.0, 0.0, 0.5], ["Pd", 0.3333, 0.6667, 0.25], ["Pd", 0.6667, 0.3333, 0.75], ["As", 0.3333, 0.6667, 0.75], ["As", 0.6667, 0.3333, 0.25]]}, "notes_on_the_results": {"doubts": ["In HSE06 the program warned of a possible lower state, with a gap or unpaired spins, though true metals can get that warning too. None was searched for.", "In r²SCAN its ρλ differs 7.6-fold between directions, so a polycrystal's Hall coefficient can lie far from this mean.", "In HSE06 it conducts so poorly in some direction that the Hall components with the current or the Hall voltage along it, and so their mean, may be numerically unsure."]}, "run_times": ["r²SCAN relaxation of the crystal, with a search for lower electronic states, in our DFT code (6 atoms): 65 s on 32 vCPUs (Intel Xeon).", "r²SCAN Fermi sheets at 295 K, with their orbits in a magnetic field, in our DFT code (6 atoms): 54 s on 16 vCPUs (Intel Xeon).", "r²SCAN Fermi sheets at 0 K, with their orbits in a magnetic field, in our DFT code, 2 runs (6 atoms): 22 to 30 s each on 16 vCPUs (Intel Xeon).", "PBEsol Fermi sheets at 295 K, with their orbits in a magnetic field, in our DFT code (6 atoms): 19 s on 16 vCPUs (AMD EPYC).", "LAK Fermi sheets at 295 K, with their orbits in a magnetic field, in our DFT code (6 atoms): 56 s on 16 vCPUs (Intel Xeon).", "HSE06 Fermi sheets at 295 K, with their orbits in a magnetic field, in our DFT code (6 atoms): 130 s on 16 vCPUs (Intel Xeon).", "r²SCAN with spin–orbit coupling Fermi sheets at 295 K, with their orbits in a magnetic field, in our DFT code (6 atoms): 105 s on 16 vCPUs (Intel Xeon).", "r²SCAN Fermi sheets at 295 K, for the sum over their triangles, in our DFT code (6 atoms): 35 s on 16 vCPUs (Intel Xeon).", "PBEsol Fermi sheets at 295 K, for the sum over their triangles, in our DFT code (6 atoms): 49 s on 16 vCPUs (AMD EPYC).", "LAK Fermi sheets at 295 K, for the sum over their triangles, in our DFT code (6 atoms): 186 s on 16 vCPUs (Intel Xeon).", "HSE06 Fermi sheets at 295 K, for the sum over their triangles, in our DFT code (6 atoms): 116 s on 16 vCPUs (Intel Xeon).", "r²SCAN with spin–orbit coupling Fermi sheets at 295 K, for the sum over their triangles, in our DFT code (6 atoms): 198 s on 16 vCPUs (AMD EPYC).", "r²SCAN Fermi sheets at 0 K, for the sum over their triangles, in our DFT code (6 atoms): 15 s on 16 vCPUs (AMD EPYC)."]}